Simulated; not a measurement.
{"formula": "TaNi4Ga3", "space_group": "R-3m", "property": "electric field gradients and quadrupole couplings", "method": {"name": "r²SCAN", "program": "our DFT code", "known_error": "In our tests on 74 crystals, 83 quadrupole couplings of various elements lay typically 10% from the measured ones, and within 25% four times in five, though small ones can be far off."}, "notes": ["The gradients are for atoms at rest. Vzz is the tensor's principal value of largest size. A coupling is the size of eQVzz/h, for the isotope's tabulated quadrupole moment Q (Stone, IAEA, INDC(NDS)-0833, 2021). A site's number counts its element's sites in the structure's order.", "Spin–orbit coupling is left out, which can move the gradients at and beside Ta. In our tests it moved some heavy elements' by next to nothing, and Bi's in Bi₂Se₃ by over half."], "caution": "Some of these results are doubtful; see the notes after them.", "structure": {"cell": {"a": 4.122, "c": 20.488}, "sites": [["Ta", "3a", 0, 0, 0], ["Ni", "6c", 0, 0, 0.1256], ["Ni", "6c", 0, 0, 0.3807], ["Ga", "3b", 0, 0, 0.5], ["Ga", "6c", 0, 0, 0.2524]], "relaxed_in": "r²SCAN", "starting_structure": "a calculated one from the Alexandria database"}, "values": {"sites": {"Ta": {"Vzz_1e21_V_per_m2": -10.3, "asymmetry": 0.0, "isotope": "181Ta", "quadrupole_coupling_size_MHz": 787, "highest_NQR_line_MHz": 169}, "Ni1": {"Vzz_1e21_V_per_m2": 2.1, "asymmetry": 0.0, "isotope": "61Ni", "quadrupole_coupling_size_MHz": 8.22, "highest_NQR_line_MHz": 4.11}, "Ni2": {"Vzz_1e21_V_per_m2": 1.64, "asymmetry": 0.0, "isotope": "61Ni", "quadrupole_coupling_size_MHz": 6.44, "highest_NQR_line_MHz": 3.22}, "Ga1": {"Vzz_1e21_V_per_m2": -0.38, "asymmetry": 0.0, "Vzz_axis": "along c (towards a neighbouring Ni)", "isotope": "69Ga", "quadrupole_coupling_size_MHz": 1.55, "highest_NQR_line_MHz": 0.776}, "Ga2": {"Vzz_1e21_V_per_m2": 3.09, "asymmetry": 0.0, "Vzz_axis": "along c (towards a neighbouring Ni)", "isotope": "69Ga", "quadrupole_coupling_size_MHz": 12.8, "highest_NQR_line_MHz": 6.39}}}, "ground_state": {"method": "r²SCAN", "program": "our DFT code", "energy_above_hull_meV_per_atom": 76, "magnetic_order": "none"}, "notes_on_the_results": {"notes": ["By Löwdin's projections, Ga1's p orbital along the axis of Vzz holds 0.79 electrons, and the two across it 0.81 each on average; Ga2's p orbital along the axis of Vzz holds 0.87 electrons, and the two across it 0.91 each on average. These counts move charge from anions to cations, so they compare only between sites with like neighbours, and to about 0.03 electron. In our tests an imbalance of under 0.2 electron followed the gradient poorly.", "The gradient at Ni1 and Ni2 is less sure than the known error says. In our repeats of gradients over 0.3 × 10²¹ V/m² that passed our other checks, our DFT code's and VASP's sizes differed by over a quarter at 17 of 48 sites of Ni and 12 of 44 of Ir, against 4% of all others.", "At Ta, Ni1 and Ni2, a coarser mesh of k-points may change the gradient by up to a quarter, or by 0.04 × 10²¹ V/m² where it is small."]}, "run_times": {"this_property": ["Our DFT code, r²SCAN single point with electric field gradients (8 atoms, 4,000 k-points): 13 s on 16 vCPUs (AMD EPYC).", "Our DFT code, r²SCAN single point with electric field gradients (8 atoms, 2,048 k-points): 56 s on 4 vCPUs (Intel Xeon).", "Our DFT code, r²SCAN single point (8 atoms, 864 k-points): 34 s on 4 vCPUs (Intel Xeon).", "Together these used 9.5 vCPU-minutes."]}}